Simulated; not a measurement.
{"formula": "BaZnF4", "space_group": "Cmc2_1", "property": "relaxed structure and ground state", "method": {"name": "MS2", "program": "VASP 6.6.1", "in_general": "The crystal is relaxed with density functional theory in VASP, a plane-wave PAW code, using MS2, a meta-GGA functional, with spin. DFT starts from a learned potential's guess (PET-MAD or PET-OMat) where that lies near the starting structure, and from the starting structure too where the guess goes far. A few collinear magnetic orders are tried wherever a moment survives, and the relaxation keeps the starting symmetry unless such an order lowers it. All this is at 0 K, for perfectly ordered crystals, without zero-point energy, spin–orbit coupling, a Hubbard U or long-range dispersion forces. VASP gives the energies, forces and stresses, and our own optimiser moves the atoms and the cell, with the stress corrected for the finite cutoff. In our tests, runs on one structure settled in states up to 0.17 eV per atom apart, and volumes were up to 8% too small."}, "structure": {"cell": {"a": 4.211, "b": 14.5, "c": 5.827}, "sites": [["Ba", "4a", 0, 0.1466, 0], ["Zn", "4a", 0, 0.4124, 0.0387], ["F", "4a", 0, 0.0771, 0.5535], ["F", "4a", 0, 0.3014, 0.2392], ["F", "4a", 0, 0.3319, 0.768], ["F", "4a", 0, 0.4709, 0.3675]], "relaxed_in": "MS2", "starting_structure": "a measured one from the Crystallography Open Database", "before_relaxation": {"space_group": "Cmc2_1", "cell": {"a": 4.204, "b": 14.573, "c": 5.848}, "sites": [["Ba", "4a", 0, 0.1474, 0], ["Zn", "4a", 0, 0.413, 0.037], ["F", "4a", 0, 0.0807, 0.5455], ["F", "4a", 0, 0.3022, 0.2374], ["F", "4a", 0, 0.3336, 0.7662], ["F", "4a", 0, 0.4712, 0.3626]]}}, "values": {"volume_Å3_per_atom": 14.83, "density_g_per_cm3": 5.2, "formation_energy_eV_per_atom": -3.078, "band_gap_eV": 4.95, "least_direct_gap_eV": 4.95, "magnetic_order": "none"}, "measured": ["Measured at 290 K: a = 4.204 Å, b = 14.573 Å and c = 5.848 Å (Posse et al., Acta Crystallographica B, 2009; COD 2104455). The relaxed volume is 0.7% smaller. In the measured cell, the relaxed fractional coordinates put every atom within 0.06 Å of its measured place."], "notes_on_the_results": {"notes": ["Relaxed BaZnF₄: space group Cmc2_1, 12 atoms in the primitive cell, 14.83 Å³ per atom, 5.20 g/cm³", "Neighbours: Ba has 11 F at 2.64 to 3.38 Å [2 more F at 3.94 Å]. Zn has 6 F at 1.96 to 2.11 Å [ZnF₆ octahedron, angles 78 to 97°]. F1 has 2 Zn at 2.11 Å (171° apart) and 3 Ba (1 at 2.79, 1 at 3.26 and 1 at 3.38 Å). F2 has 1 Zn at 1.99 Å and 3 Ba (1 at 2.64 and 2 at 2.70 Å). F3 has 1 Zn at 1.96 Å and 3 Ba (2 at 2.64 and 1 at 3.01 Å). F4 has 2 Zn at 1.96 and 2.10 Å (144° apart) and 2 Ba at 2.82 Å. The shortest Ba–Zn distance is 3.52 Å and Zn–Zn 3.87 Å.", "Formation energy: −3.078 eV per atom, from bcc Ba (space group Im-3m), hcp Zn (space group P6_3/mmc) and F₂ molecules.", "Magnetism: no moments survive from a start with parallel spins.", "Band gap (MS2): 4.95 eV, direct, at Γ. The valence bands are as high at a point near k = (0.4, 0, 0), to within 0.01 eV. Here k is in the reciprocal axes of the conventional cell."]}, "run_times": {"this_calculation": ["VASP, MS2 single point, 2 runs (12 atoms): 4.5 min (36 k-points, spin-polarised, light settings) and 5.7 min (135 k-points) on 4 vCPUs (Intel Xeon).", "The learned potential PET-OMat, finite-difference Hessian to precondition DFT's relaxation (12 atoms): 11 s on 4 vCPUs (Intel Xeon).", "VASP, MS2 relaxation (12 atoms, 36 k-points, 4 steps): 5.0 min on 16 vCPUs (Intel Xeon).", "VASP, MS2 single point with band energies (12 atoms, 48 k-points, bands at 112 k-points): 6.6 min on 16 vCPUs (AMD EPYC).", "Together these used 3.8 vCPU-hours."]}}